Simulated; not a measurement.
{"formula": "Y6GaAs2Se3", "space_group": "C2/m", "property": "optical response and colour of a metal", "method": {"name": "r²SCAN", "program": "dft", "known_error": "In our tests on 21 metals, its reflectance near 633 nm missed the measured one by 4 percentage points in the median, but by 19 to 28 in copper, TiN and AuAl₂, and in an earlier test by 38 in VN."}, "notes": ["The spectrum is that of independent particles, without local fields or spin–orbit coupling. The free electrons' damping isn't calculated, but taken as 0.1 eV. The transitions between bands are smeared by 0.1 eV, and their lifetimes, which would smooth peaks and dips, are left out.", "A reflectance is a flat surface's at normal incidence, and the colour is that of its mirror reflection in daylight. They and ε are means over polarisations. The film is free-standing and has that mean ε, and the sunlight is AM1.5G. The sphere is far smaller than the wavelength, and a value for a range is a mean over photon energy. The dip is the lowest clear local minimum from 390 to 750 nm, and its place is only rough.", "The lowest plasmon is taken as the first energy at which ε₁ rises through zero with an ε₂ under 2, or under 5 if that zero is sharp. The strongest peak of energy loss can lie far higher. Over 8 eV ε₁ often grazes zero, so the plasmon can be many eV wide, and another zero could have counted. Its energy hasn't been tested against measurement."], "values": {"unscreened_plasma_energy_of_free_electrons_eV": 3.09, "least_unscreened_plasma_energy_over_polarisations_eV": 2.87, "polarisation_of_plasmon_and_onset": "in the direction in which the crystal conducts best", "lowest_plasmon_eV": 16.11, "interband_onset_eV": null, "reflectance_percent": {"450 nm": 29, "550 nm": 26, "633 nm": 29, "650 nm": 30}, "permittivity_at_633_nm": {"ε1": 3.0, "ε2": 6.4}, "dip_in_reflectance": {"wavelength_nm": 560, "reflectance_percent": 26}, "interband_ε2": {"0.5 eV": 21, "0.75 eV": 11, "1 eV": 12, "1.25 eV": 11, "1.5 eV": 8.5, "2 eV": 6.1, "3 eV": 7.6, "5 eV": 7.1}, "colour_CIELAB": {"L*": 59, "a*": 4, "b*": -4, "C*": 5}, "sunlight_absorbed_by_an_opaque_piece_percent": 62, "daylight_through_a_10_nm_film_percent": 55, "width_of_hyperbolic_range_eV": 0.0, "absorption_of_a_small_sphere_in_water_um2_per_um3": {"400 to 700 nm": 16, "700 to 1350 nm": 12}, "mean_interband_ε2_from_800_to_2500_nm": 12}, "structure": {"cell": {"a": 18.013, "b": 4.067, "c": 8.312, "beta": 103.58}, "sites": [["Y", "4i", 0.1621, 0, 0.088], ["Y", "4i", 0.1697, 0, 0.576], ["Y", "4i", 0.4984, 0, 0.7554], ["Ga", "2a", 0, 0, 0], ["As", "4i", 0.3326, 0, 0.6648], ["Se", "2c", 0, 0, 0.5], ["Se", "4i", 0.3309, 0, 0.1682]], "relaxed_in": "r²SCAN", "starting_structure": "a calculated one from the Alexandria database"}, "ground_state": {"method": "r²SCAN", "program": "dft", "energy_above_hull_meV_per_atom": 16, "magnetic_order": "none"}, "notes_on_the_results": {"notes": ["The free electrons' plasma energy is 3.09 eV (3.2 at 42° from a, 3.2 along b and 2.9 at 28° from c). The plasmon is given for light polarised in the direction in which the crystal conducts best. That polarisation's ε₁ first rises through zero at 0.87 eV, but with an ε₂ of 13 that is too damped to count as a plasmon. The lowest zero that is sharp, or has little loss, is the plasmon at 16.11 eV.", "Up to 8 eV, the mean ε₂ of the transitions between bands has a local peak of 8.1 at 5.5 eV. For light polarised in the direction in which the crystal conducts best, the ε₂ of the transitions between bands is already over 1 at 0.3 eV, the lowest energy that is looked at, so no onset is given. A clear window, in which it stays under 1 just above the plasmon, is looked for only where the plasmon lies under 5 eV.", "At 633 nm, depending on the polarisation, the reflectance runs from 26 to 31%, a contrast of 5 points.", "Between 0.5 and 5 eV, a small sphere of it in water absorbs with its most prominent peak at 1.92 eV, where its cross-section for each volume is 17 μm² per μm³ and ε is 1.9 + 5.6i for the polarisation that absorbs most. By 5 eV that cross-section has risen further, to 40. The sphere's plasmon needs ε₁ near −3.5 and a small ε₂.", "From 6.26 eV to 7.01 eV, ε₁ is negative for one polarisation and positive for another, and that is the widest of several such stretches. But to count as hyperbolic it has to be larger in size than ε₂ in both, and no such range is 0.05 eV wide. Within that stretch it comes nearest at 6.70 eV, where ε is −1.0 + 7.2i at 51° from c and 1.0 + 7.3i at 37° from a."]}, "run_times": {"this_property": ["r²SCAN single point with independent-particle optics (12 atoms, 240 k-points, 120-point k-mesh for the optics, 193 bands, k·p interpolation between the k-points): 59 s on 16 vCPUs (AMD EPYC)."]}}